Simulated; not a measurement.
{"title": "A matched pair for the selective deposition of HfO₂: HfCpCl₃, with no inhibitor, on oxidised Cu and on SiO₂", "precursor": "HfCpCl₃ [trichloro(cyclopentadienyl)hafnium]", "series": ["Selective deposition: HfCpCl₃ [trichloro(cyclopentadienyl)hafnium], with no inhibitor, on two surfaces. The first is each member in turn, and the second is amorphous SiO₂ with 4.1 OH per nm²", "Selective deposition: each precursor, with no inhibitor, on two surfaces. The first is Cu₂O(100) with 5.6 bridging OH per nm² (a model of copper's native oxide), and the second is amorphous SiO₂ with 4.1 OH per nm²"], "method": "Plane-wave PAW DFT, on periodic slabs. Learned potentials quenched any glass and proposed the poses and paths, and r²SCAN+rVV10 refined the lowest, so it gives the structures, bond lengths and charges. The other functionals' energies are single points on those structures, with hybrids only where the slab has a gap. A lower pose or path may exist, and only a few sorts of first reaction were searched.", "known_errors": "Such calculations failed our test of whether they predict a measured selectivity. A kinetic rule, which we fixed beforehand, turned their energies into a call of growth on one surface, on the other, or with no selectivity. It was right for 22 of 50 published cases (44%), where always saying “no selectivity” is right for 25. Of the 25 selective cases it got 6 and had 3 backwards, and it called 9 of the other 25 selective. Where all the functionals agreed it was right for 19 of 38. On 24 further cases it got 11, as does that same guess. This tests the slabs, the energies and that rule together, and says nothing of any one energy's accuracy. The simpler comparisons of rates that are given here weren't tested themselves, and neither they nor the methods' agreement should be read as a forecast of whether or where a film grows. Each surface is one small, ideal patch, which is taken to stay as it is. A rate is that of the most reactive site that was found, however scarce, so a face with few such sites can seem as reactive as one with many. Steps, grain boundaries, dirt, later reactions, the precursor's decomposition in the gas and the growth of nuclei are left out, so a ratio of first steps' rates isn't a film's selectivity. This method's transition states missed our check against measurements: r²SCAN+rVV10 put 18 of 19, mostly of small molecules on silicon and metals, lower against the gas than experiments do, and was off by 0.38 eV on average (76% of their mean size, or 3.7 decades in a rate at 250 °C), and rev-vdW-DF2 by 0.30 eV (59%). A second check judged r²SCAN+rVV10's mean errors by pass marks that we fixed beforehand. Its measurements are mostly of small molecules, and its desorptions mostly of weakly bound ones, near 200 K. The 55 free-energy barriers to desorption from metals were 22% off, mostly too high, which passes, but is no better than guessing one value for all (rev-vdW-DF2 was 30% off, mostly too low, and misses). Without Au and Ag r²SCAN+rVV10's error is 32%, which would miss. The 31 on bare oxides and graphite were 18% off, which passes (rev-vdW-DF2 was 29% off, and misses). The 20 prefactors of desorption were 1.5 decades off, mostly too high, which only just passes, but is no better than guessing one value for all. The 16 free-energy barriers to a first reaction on metals were 26% off, mostly too low, which misses (rev-vdW-DF2 was 26% off, mostly too low, and misses). The 14 free-energy barriers to a layer's decomposition on metals were 51% off, mostly too high, which misses, and is no better than guessing one value for all (rev-vdW-DF2 was 50% off, and misses). The worst was four times too high, in a perfect layer that left its fragments no free site, and 3 more layers gave no value. The 10 chances that a precursor reacts at a collision were 4.2 decades off, too high in 8, which misses, and is no better than guessing one value for all (rev-vdW-DF2 was 4.0 decades off, too high in 8, and misses). About half of those references are our estimates from the dose that saturates a face, whereas the calculation is for its best site. The 12 chances that H₂ or CH₄ reacts at a collision with a metal were 1.6 decades off, too high in 12, which passes (rev-vdW-DF2 was 1.0 decades off, too high in 10, and passes). The 43 full layers' densities were 27% off, which misses. On metals the outcome was right for 42 of 43 molecules that react on heating, and 18 of 27 that leave whole, which misses. Another 5 of its slowest cases hadn't ended. No rate was checked for a precursor of Mo, Ru or Hf, on a native oxide, or for any precursor on a layer. The SiO₂ slab isn't in its lowest form. The values here count from the slab as it was prepared, unless they say otherwise.", "definitions": "Energies are electronic ones, in eV, with no zero-point term. A binding energy, a top and a reaction energy count from the surface and the molecule apart, and are negative where they lie lower. A reaction's top is its highest saddle, or what stands in for one, and its products may lie higher still. Its barrier is that top above the whole molecule's bound state, as it's given. No barrier was searched between that state and the gas or a path's start, so the desorption barrier is taken as the binding's size. A reaction's values are those of the site where its path was followed, and its product may lie lower at another. A table of the fastest reaction's rates takes each method's own fastest at each temperature. A star marks what is bound to the surface, and ·H a molecule or ligand that has taken up a hydrogen.", "rates": {"about": "Rates are by transition-state theory, from each named method's energies on r²SCAN+rVV10's structures, with a value for each temperature. The spread is the range of the methods' logarithms. rev-vdW-DF2 and optB88-vdW are close kin, so their agreement shows little. Gases are ideal, with their translation, rigid rotation, symmetry number and spin. Calculated vibrations are r²SCAN+rVV10's harmonic ones, of the whole molecule and of the surface's light atoms that it engages. A small imaginary one counts as real, and any under 50 cm⁻¹ is raised to that. Estimated vibrations come from a rule of ours, which turns a gas's rigid motions into soft vibrations and is fitted to calculated ones, so their prefactors are only typical ones. On 919 calculated states, most of them outside that fit, it misses the free energy's thermal part by 12% on average (about 13-fold in a rate at 280 °C), and by far more with bulky ligands, so it's shifted to match a like calculated state where there is one. Every site is taken to cover 0.2 nm², to match the calculated one, to ignore its neighbours and to trap each molecule that strikes it while it's empty. Desorption follows from that by detailed balance. “At once” marks a constant over kT/h, about 10¹³ s⁻¹, where this theory fails and no spread is given. A reaction's rate is how fast an unreacted site is converted for good, if that were its only reaction. A product can fall back until its by-product leaves, or until a further step uses it up, which is assumed to take a second. Only the time that a site spends unreacted is counted, so a rate can exceed that step's. The rate includes the wait for a molecule, so it can't exceed the collisions, and methods that all reach that limit may still differ on the barrier. Tunnelling, other conformers and a weakly bound molecule's free gliding are left out, so the spread isn't the whole error. These are single steps on an ideal face, and not rates of growth.", "celsius": [150, 250, 350], "pressures_Pa": {"precursor": 10}}, "surfaces": {"oxidised Cu": {"is": "Cu₂O(100) with 5.6 bridging OH per nm² (a model of copper's native oxide)", "note": "A real native oxide is disordered, can have Cu(II) at its top, and has the metal beneath it. This slab has none of those, and no Cu that lacks a bond.", "slab's_band_edges_from_the_vacuum_eV": {"r²SCAN+rVV10": {"highest_filled": -4.16, "lowest_empty": -3.0}, "HSE06-D3(BJ)": {"highest_filled": -4.9, "lowest_empty": -2.51}}}, "SiO₂": {"is": "amorphous SiO₂ with 4.1 OH per nm²", "note": "This is one patch of 1.5 nm² of one glass, whose sites differ from each other and from other patches'. It has strained small rings, and hollows about 5 Å deep.", "slab's_band_edges_from_the_vacuum_eV": {"r²SCAN+rVV10": {"highest_filled": -8.15, "lowest_empty": -1.93}, "HSE06-D3(BJ)": {"highest_filled": -9.09, "lowest_empty": -1.75}}}}, "precursor_on_the_clean_surfaces": {"oxidised Cu": {"cell": "1.43 nm², 120 atoms before the gas, 1×1 k-points and 540 eV", "doubts": ["Some of these results are doubtful; see the notes after them."], "whole_molecule": {"held_by": "1 bond between its Hf and the face's O, 1 bond between its Cl and the face's Cu and 2 hydrogen bonds between its Cl and the face's H", "shortest_distances_Å": {"its Hf to the face's O": 2.04, "its Cl to the face's Cu": 2.19, "its Cl to the face's H": 2.35}, "its_most_stretched_bond": "Hf–Cl, by 11%", "bader_charge_of_the_bound_molecule_e": -0.06, "binding_energy_eV": {"r²SCAN+rVV10": -1.49, "rev-vdW-DF2": -1.06, "optB88-vdW": -1.26, "HSE06-D3(BJ)": -1.59, "spread": "0.53 eV (36%)"}, "vibrations": "calculated", "desorption": {"log10_prefactor_per_second_at_250_C": 18.4, "log10_rate_constant_per_second": {"r²SCAN+rVV10": [1.9, 5.0, 7.2], "rev-vdW-DF2": [7.0, 9.2, 10.7], "optB88-vdW": [4.6, 7.3, 9.1], "HSE06-D3(BJ)": [0.7, 4.1, 6.4], "spread": [6.3, 5.1, 4.3]}}}, "fastest_reaction_by_r²SCAN+rVV10_at_250_C": {"equation": "O–H* + HfCpCl₃ → O–Hf(C₅H₅)Cl₂* + HCl", "sort": "exchange of its Cl with the face's O–H", "lengths_at_its_top_Å": {"O–H, parting": 1.11, "H–Cl, forming": 1.69, "Hf–O, forming": 2.04}, "barrier_eV": {"r²SCAN+rVV10": 0.75, "rev-vdW-DF2": 0.65, "optB88-vdW": 0.63, "HSE06-D3(BJ)": 0.71, "spread": "0.12 eV (16%)"}, "top_eV": {"r²SCAN+rVV10": -0.74, "rev-vdW-DF2": -0.41, "optB88-vdW": -0.63, "HSE06-D3(BJ)": -0.88, "spread": "0.47 eV (64%)"}, "reaction_energy_with_the_by_product_in_the_gas_eV": {"r²SCAN+rVV10": -0.64, "rev-vdW-DF2": -0.47, "optB88-vdW": -0.66, "HSE06-D3(BJ)": -0.86, "spread": "0.39 eV (61%)"}, "desorption_barrier_of_the_by_product_eV": {"r²SCAN+rVV10": 0.45, "rev-vdW-DF2": 0.37, "optB88-vdW": 0.43, "HSE06-D3(BJ)": 0.45, "spread": "0.08 eV (18%)"}, "vibrations": "calculated", "log10_prefactor_per_second_at_250_C": 12.5}, "log10_rate_of_the_fastest_reaction_per_site_per_second": {"r²SCAN+rVV10": [4.1, 4.1, 3.8], "rev-vdW-DF2": [3.0, 2.1, 1.4], "optB88-vdW": [4.1, 3.8, 3.2], "HSE06-D3(BJ)": [4.1, 4.1, 4.0], "spread": [1.1, 2.0, 2.6]}, "other_reactions": [{"equation": "HfCpCl₃ → Hf(C₅H₅)Cl₂* + Cl*", "doubts": ["Its top is the highest structure on the lowest way through all that DFT's search calculated, and may be no true saddle.", "Some of these results are doubtful; see the notes after them."], "r²SCAN+rVV10": {"reaction_energy_eV": -1.84}, "notes_on_the_results": {"doubts": ["At 250 °C its product mostly falls back.", "Its reaction energy is that of a lower form of the product, to which no way was calculated."]}}, {"equation": "O–H* + HfCpCl₃ → O–HfCl₃* + CpH", "r²SCAN+rVV10": {"top_eV": -0.45, "reaction_energy_with_the_by_product_in_the_gas_eV": -0.8}}], "notes_on_the_results": {"doubts": ["The face has rearranged under the bound molecule, in that 1 of its Cu–O bonds parted. The binding includes that, and no barrier to it was searched for."]}}, "SiO₂": {"cell": "1.45 nm², 101 atoms before the gas, 1×1 k-points and 540 eV", "whole_molecule": {"held_by": "2 bonds between its Hf and the face's O and 3 hydrogen bonds between its Cl and the face's H", "shortest_distances_Å": {"its Hf to the face's O": 2.35, "its Cl to the face's H": 2.23}, "its_most_stretched_bond": "Hf–Cl, by 6%", "bader_charge_of_the_bound_molecule_e": -0.01, "binding_energy_eV": {"r²SCAN+rVV10": -1.14, "rev-vdW-DF2": -0.85, "optB88-vdW": -1.12, "HSE06-D3(BJ)": -1.18, "ωB97M-V": -1.29, "spread": "0.44 eV (39%)"}, "vibrations": "calculated", "desorption": {"log10_prefactor_per_second_at_250_C": 19.0, "log10_rate_constant_per_second": {"r²SCAN+rVV10": [6.9, 9.2, 10.8], "rev-vdW-DF2": [10.3, 12.0, "at once"], "optB88-vdW": [7.1, 9.4, 10.9], "HSE06-D3(BJ)": [6.4, 8.8, 10.5], "ωB97M-V": [5.1, 7.8, 9.6], "spread": [5.2, 4.2, null]}}}, "fastest_reaction_by_r²SCAN+rVV10_at_250_C": {"equation": "O–H* + HfCpCl₃ → O–Hf(C₅H₅)Cl₂* + HCl", "doubts": ["Some of these results are doubtful; see the notes after them."], "sort": "exchange of its Cl with the face's O–H", "lengths_at_its_top_Å": {"O–H, parting": 1.41, "H–Cl, forming": 1.41, "Hf–O, forming": 2.04}, "barrier_eV": {"r²SCAN+rVV10": 0.72, "rev-vdW-DF2": 0.53, "optB88-vdW": 0.58, "HSE06-D3(BJ)": 0.67, "ωB97M-V": 0.94, "spread": "0.41 eV (57%)"}, "top_eV": {"r²SCAN+rVV10": -0.41, "rev-vdW-DF2": -0.32, "optB88-vdW": -0.54, "HSE06-D3(BJ)": -0.5, "ωB97M-V": -0.35, "spread": "0.22 eV (54%)"}, "reaction_energy_with_the_by_product_in_the_gas_eV": {"r²SCAN+rVV10": -0.43, "rev-vdW-DF2": -0.41, "optB88-vdW": -0.58, "HSE06-D3(BJ)": -0.58, "ωB97M-V": -0.48, "spread": "0.17 eV (40%)"}, "desorption_barrier_of_the_by_product_eV": {"r²SCAN+rVV10": 0.35, "rev-vdW-DF2": 0.31, "optB88-vdW": 0.39, "HSE06-D3(BJ)": 0.37, "ωB97M-V": 0.34, "spread": "0.08 eV (23%)"}, "vibrations": "calculated", "log10_prefactor_per_second_at_250_C": 12.6, "notes_on_the_results": {"doubts": ["Another proposed path, which might be lower, came to nothing in DFT.", "A path with a saddle 0.38 eV lower was passed over, for its poorer product or its other stages."]}}, "log10_rate_of_the_fastest_reaction_per_site_per_second": {"r²SCAN+rVV10": [2.9, 1.9, 1.2], "rev-vdW-DF2": [1.9, 1.0, 0.5], "optB88-vdW": [4.0, 3.1, 2.3], "HSE06-D3(BJ)": [3.8, 2.7, 1.9], "ωB97M-V": [2.1, 1.3, 0.7], "spread": [2.1, 2.1, 1.8]}, "other_reactions": [{"equation": "O–H* + HfCpCl₃ → O–HfCl₃* + CpH", "r²SCAN+rVV10": {"top_eV": -0.02, "reaction_energy_with_the_by_product_in_the_gas_eV": -0.46}, "notes_on_the_results": {"doubts": ["A neighbouring proton served, and at the path's end its group hasn't got the reacting group's own in return."]}}]}}, "comparison": {"about": "These are calculated steps on ideal slabs, and no forecast of whether or where a film grows, even where the methods agree. A rule that we built on such steps called 22 of 50 published cases of selective deposition rightly (44%), where always saying “no selectivity” gets 25. What follows comes from the same states as the rates above. The precursor's uptake is how often an empty site gains it for at least a second. Where the bound molecule stays that long, every collision is assumed to count, less any that a calculated saddle before that state turns back. Otherwise it's the collisions times the chance of its likeliest reaction that leaves its central atom there. It has a range where a product can fall back or carry that atom off, or where the whole molecule, if it ignored its neighbours, would fill most sites but leaves within a second, as the further step that uses that state up takes a second or no time. Where r²SCAN+rVV10 has a by-product leave within that second, its calculated exit is the further step, and gives no range.", "log10_of_the_precursor's_uptake_on_oxidised Cu_over_that_on_SiO₂": {"r²SCAN+rVV10": [1.2, 2.2, 2.6], "rev-vdW-DF2": ["1.1 to 2.3", "1.0 to 3.1", "0.9 to 3.6"], "optB88-vdW": [0.1, 0.7, 0.9], "HSE06-D3(BJ)": [0.4, 1.3, 2.1], "spread": [2.2, 2.4, 2.7]}, "at_250_C": "By r²SCAN+rVV10, on oxidised Cu the precursor is taken up by reacting (O–H* + HfCpCl₃ → O–Hf(C₅H₅)Cl₂* + HCl), at about 10^4 s⁻¹. On SiO₂ the precursor is taken up by reacting (O–H* + HfCpCl₃ → O–Hf(C₅H₅)Cl₂* + HCl), at about 10^2 s⁻¹. On SiO₂ that reaction may have an easier way than the one that is given, so the rate may be too low. Its calculated uptake is at least tenfold faster on oxidised Cu by r²SCAN+rVV10, rev-vdW-DF2 and HSE06-D3(BJ), but within tenfold on the two by optB88-vdW. It's over 1 s⁻¹ on both by all 4 methods."}, "run_times": {"about": "Measured hours of all the calculations that this pair draws on, most of which other records share. A card is a GPU.", "programs": ["dft", "dft", "PET-MAD-S 1.6.0", "simple-dftd3 1.7"], "r²SCAN+rVV10": {"core_hours": 354.74, "card_hours": 0.05}, "rev-vdW-DF2": {"core_hours": 21.02}, "optB88-vdW": {"core_hours": 14.12}, "HSE06-D3(BJ)": {"core_hours": 88.17, "card_hours": 0.05}, "ωB97M-V": {"core_hours": 29.15, "card_hours": 0.02}, "searches, and other runs": {"core_hours": 159.34, "card_hours": 0.13}}}